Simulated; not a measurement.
{"film": "amorphous In–Ga–Zn oxide (In:Ga:Zn = 3:2:1)", "defect": "one H in an oxygen vacancy", "method": "Plane-wave PAW DFT in VASP 6.6.1, with the potentials In_d, Ga_d_GW, Zn, O and H, at 450 eV, in a periodic amorphous cell of about 72 metal atoms, made self-consistent at the one k-point (¼, ¼, ¼). Each run begins with a rough one in PBEsol, which in a charged cell gives a BRMIX warning, as it starts from neutral atoms. Every run is a single point at a structure that r²SCAN relaxed in our DFT code, in a cell that a learned potential had quenched. A defect's structure is a minimum from a search about one site. It needn't be the lowest there, nor its charge the stable one. The cell has one defect for about 100 O, and a uniform background cancels any charge. Its O are matched to the perfect film's by the least movement, which also names any vacant site, and a distance from the defect is from the nearest of that site and its H. r²SCAN and LAK are meta-GGAs, and HSE06 is a screened hybrid. A hyperfine coupling, as ESR or ENDOR sees it, is between the cell's one unpaired electron and a nucleus, with the atoms at rest, scalar relativity and no spin–orbit coupling. It has an isotropic (Fermi contact) part and a dipolar one, and its principal values include both. The core's polarisation is included for O, and left out for the metals. The nuclear g-factors are 5.586 for ¹H, −0.758 for ¹⁷O, 1.231 for ¹¹⁵In, 1.344 for ⁶⁹Ga and 0.350 for ⁶⁷Zn, from PySCF's table. An atom's spin is that within its own sphere, so the atoms' spins add up to less than one, and H's small sphere holds only about 37% of a neutral H atom's. The spread is the share of the atoms over which the spin lies, by the participation ratio of their spins' sizes. The pattern's standard deviation is that in field of all the ESR lines together, resolved splittings included, from the couplings of all the cell's In, Ga and H, taken as those isotopes, over all directions, at a g of 2 and in a much greater field. It isn't one line's width, and where one nucleus gives most of it, ESR may see separate lines. In, Ga and Zn count as bonded to O within 2.65, 2.35 and 2.5 Å, and to H within 2.45, 2.2 and 2.25, and H to O within 1.3.", "film's_making": "The film is modelled by 8 cubic, periodic and stoichiometric cells of 174 atoms, with no surface and no hydrogen of their own. A learned potential cooled each from a melt, at 10 K/ps from 1,900 to 700 K, at no pressure. r²SCAN relaxed the cells to zero pressure, though a cube keeps a shear stress of about 1 GPa, and aged them: it put a vacancy (neutral, and +2) or a proton at each O, or a hydride beside each metal atom, relaxed, undid that and relaxed again, and kept any form that was over 0.04 eV lower with no O–O or metal–metal bond. A wider search can still find lower ones. A sputtered or ALD film isn't made so, and its structure may differ.", "known_errors": "Such a form is almost never the stable one, and many sites have none. Of about 2,100, 99% lay over the mean of the two neighbouring charges in HSE06, and a neutral H atom by 1.7 to 3.2 eV. In eight small radicals in r²SCAN, each element's largest principal values were on average within 3% of those of PySCF with all electrons. In another, whose spin lies in a p orbital of O, r²SCAN's isotropic part there was 50% too large, and HSE06's 4%. At a Zn with spin in its d shell, the core's term that is left out can exceed the isotropic coupling. In six defects' cells in r²SCAN, four k-points moved the largest isotropic coupling by at most 3%, though in three the gap closed, so a larger cell, which wasn't tried, might not hold the electron so. LAK's and HSE06's values are at r²SCAN's structure, and would differ at their own. No second code has repeated a film.", "lab_check": "Against the largest principal values at ten nuclei, of interstitial Zn in ZnSe, H in CaF₂, muonium in MgO and the radicals ZnH, GaO and InO, HSE06's median miss was 5%, with eight within 30%, which passes our bars of 15% and three quarters. r²SCAN's was 5%, and LAK's 6%. But the only Ga and In among them, in GaO and InO, were 46 and 68% too small in HSE06, 30 and 44% in r²SCAN, and 10 and 12% in LAK. We found no measured coupling of a vacancy, or in a film.", "series": "Hyperfine couplings: single H atoms in oxygen vacancies in amorphous In–Ga–Zn oxide (In:Ga:Zn = 3:2:1)", "cell": {"name": "cell 1, site 159", "atoms_with_no_defect": "In36 Ga24 Zn12 O102", "side_Å": 13.07, "film's_density_g/cm³": 6.15}, "charge": "0", "hydrogen_is": "H on metal", "metals_about_the_vacant_site_in_the_perfect_film": "In2Ga2", "atoms_within_4_Å_of_the_defect_or_described_below,_by_their_numbers_in_this_cell,_xyz_in_Å": "the vacant site: -1.09 -1.90 2.55; H 173: 0.00 0.00 0.00; Ga 45: 1.21 1.04 0.75; In 15: -0.71 -0.82 -1.48; Ga 41: 0.60 -1.81 1.73; In 29: -2.05 -2.67 0.96; Zn 62: -2.19 -0.69 3.97; O 92: 1.99 0.63 -0.96; O 91: -2.25 -0.49 0.40; O 143: 1.10 -0.12 2.27; O 86: -0.03 2.40 0.88; O 159: -3.14 -3.44 2.53; O 93: -0.07 -2.58 0.16; In 33: -1.97 1.71 0.06; O 119: -0.75 -3.59 4.73; O 88: -1.61 1.04 -2.10; Ga 38: -2.53 -3.84 4.21; O 161: -3.28 -2.08 4.83; O 149: -0.88 0.17 4.99; O 75: -3.65 0.22 3.20; O 89: 2.24 -2.59 2.03; O 152: 0.55 -1.37 -3.11; O 111: 2.81 1.82 1.23; Ga 37: 3.45 -0.52 -0.80; Zn 63: 2.07 -3.16 3.93; Ga 42: 2.17 2.04 -2.19; O 162: 1.51 -1.69 5.18; O 125: -1.83 -4.84 0.37; O 138: 2.81 -2.24 -1.02; Zn 67: -0.03 -2.43 6.12; O 126: -1.86 -2.14 -2.63; O 104: 0.13 -5.52 1.95; In 32: 1.19 0.42 4.70; O 74: -3.73 -2.80 -0.23; O 110: 0.78 3.27 -2.14; In 9: 3.64 -3.38 0.57", "about_this_form": ["This form is a separate and much higher structure, and not the next lower charge's form with one electron fewer."], "electrons": "one more than O²⁻, OH⁻, H⁻ and H₂ need", "energy_over_the_mean_of_the_two_neighbouring_charges'_forms_in_HSE06_in_dft,_which_is_positive_if_this_form_is_never_the_stable_one_eV": 2.13, "spin's_spread": {"r²SCAN": 0.041, "LAK": 0.042, "HSE06": 0.037}, "atom_with_the_most_spin_in_its_sphere": {"r²SCAN": "Ga 41", "LAK": "Ga 41", "HSE06": "Ga 41"}, "nuclei,_which_are_any_H_and_the_atoms_with_the_most_spin_or_contact_density": [{"nucleus": "¹H of atom 173", "neighbours_(and_how_many_O_each_metal_has)": "Ga at 1.76 Å (4 O), In at 1.84 Å (5 O); nearest O at 2.30 and 2.33 Å", "spin_in_s,_p_and_d": {"r²SCAN": "0.007 0.000 0.000", "LAK": "0.006 0.000 0.000", "HSE06": "0.006 0.000 0.000"}, "isotropic_coupling_MHz": {"r²SCAN": 29.2, "LAK": 23.8, "HSE06": 24.2}, "principal_values_MHz": {"r²SCAN": [27.5, 28.2, 32.0], "LAK": [22.0, 22.7, 26.6], "HSE06": [22.4, 23.0, 27.1]}}, {"nucleus": "⁶⁹Ga of atom 41", "neighbours": "O at 1.84, 1.85 and 1.87 Å; nearest metal In at 2.89 Å", "from_the_defect_Å": 1.88, "in_the_perfect_film": "O at 1.84, 1.92, 1.92, 1.94 and 2.11 Å; nearest metal Ga at 2.84 Å", "moved_from_there_Å": 0.38, "spin_in_s,_p_and_d": {"r²SCAN": "0.071 0.077 0.013", "LAK": "0.073 0.077 0.012", "HSE06": "0.072 0.078 0.015"}, "isotropic_coupling_MHz": {"r²SCAN": 1393, "LAK": 1429, "HSE06": 1390}, "principal_values_MHz": {"r²SCAN": [1336, 1340, 1502], "LAK": [1369, 1371, 1547], "HSE06": [1333, 1336, 1502]}}, {"nucleus": "¹⁷O of atom 93", "neighbours_(and_how_many_O_each_metal_has)": "Ga at 1.87 Å (3 O), In at 2.14 Å (5 O), In at 2.28 Å (6 O), In at 2.49 Å (5 O)", "from_the_defect_Å": 2.58, "in_the_perfect_film": "Ga at 1.92 Å (5 O), In at 2.17 Å (6 O), In at 2.20 Å (5 O), In at 2.32 Å (5 O)", "moved_from_there_Å": 0.14, "spin_in_s,_p_and_d": {"r²SCAN": "0.008 0.124 0.000", "LAK": "0.008 0.127 0.000", "HSE06": "0.009 0.126 0.000"}, "isotropic_coupling_MHz": {"r²SCAN": -70, "LAK": -76, "HSE06": -69}, "principal_values_MHz": {"r²SCAN": [-45, -46, -119], "LAK": [-53, -53, -122], "HSE06": [-44, -44, -120]}}, {"nucleus": "¹⁷O of atom 143", "neighbours_(and_how_many_O_each_metal_has)": "Ga at 1.85 Å (3 O), Ga at 1.92 Å (4 O), Zn at 2.48 Å (5 O), In at 2.49 Å (6 O)", "from_the_defect_Å": 2.53, "in_the_perfect_film": "Ga at 1.92 Å (5 O), Ga at 1.94 Å (5 O), Zn at 2.15 Å (5 O), In at 2.37 Å (6 O)", "moved_from_there_Å": 0.2, "spin_in_s,_p_and_d": {"r²SCAN": "0.005 0.058 0.000", "LAK": "0.006 0.063 0.000", "HSE06": "0.006 0.055 0.000"}, "isotropic_coupling_MHz": {"r²SCAN": -48.1, "LAK": -51.6, "HSE06": -46.2}, "principal_values_MHz": {"r²SCAN": [-36.4, -36.7, -71.3], "LAK": [-39.9, -40.0, -74.8], "HSE06": [-34.8, -35.2, -68.7]}}, {"nucleus": "¹¹⁵In of atom 29", "neighbours": "O at 2.06, 2.06, 2.14, 2.25 and 2.26 Å; nearest metal Ga at 2.89 Å", "from_the_defect_Å": 2.01, "in_the_perfect_film": "O at 2.06, 2.07, 2.11, 2.11 and 2.20 Å; nearest metal Ga at 2.94 Å", "moved_from_there_Å": 0.28, "spin_in_s,_p_and_d": {"r²SCAN": "0.012 0.012 0.009", "LAK": "0.010 0.011 0.009", "HSE06": "0.014 0.013 0.009"}, "isotropic_coupling_MHz": {"r²SCAN": 356, "LAK": 300, "HSE06": 398}, "principal_values_MHz": {"r²SCAN": [332, 336, 399], "LAK": [274, 279, 347], "HSE06": [372, 376, 446]}}, {"nucleus": "⁶⁷Zn of atom 62", "neighbours": "O at 1.86, 1.89 and 1.97 Å; nearest metal In at 3.06 Å", "from_the_defect_Å": 2.17, "in_the_perfect_film": "O at 1.90, 1.92, 2.04 and 2.07 Å; nearest metal Ga at 3.07 Å", "moved_from_there_Å": 0.3, "spin_in_s,_p_and_d": {"r²SCAN": "0.007 0.009 0.005", "LAK": "0.005 0.009 0.007", "HSE06": "0.006 0.009 0.004"}, "isotropic_coupling_MHz": {"r²SCAN": 29.5, "LAK": 21.1, "HSE06": 27.1}, "principal_values_MHz": {"r²SCAN": [26.7, 27.9, 33.8], "LAK": [18.0, 19.3, 26.1], "HSE06": [24.5, 25.5, 31.4]}}, {"nucleus": "¹¹⁵In of atom 9", "neighbours": "O at 2.10, 2.13, 2.17, 2.21, 2.24 and 2.53 Å; nearest metal Ga at 3.02 Å", "from_the_defect_Å": 5.0, "in_the_perfect_film": "O at 2.12, 2.14, 2.17, 2.22, 2.23 and 2.56 Å; nearest metal Ga at 3.04 Å", "moved_from_there_Å": 0.08, "spin_in_s,_p_and_d": {"r²SCAN": "0.003 0.001 0.000", "LAK": "0.003 0.001 0.000", "HSE06": "0.003 0.001 0.000"}, "isotropic_coupling_MHz": {"r²SCAN": 93.9, "LAK": 74.8, "HSE06": 81.0}, "principal_values_MHz": {"r²SCAN": [92.3, 92.5, 96.9], "LAK": [73.2, 73.4, 77.9], "HSE06": [79.3, 79.5, 84.2]}}], "ESR_pattern's_standard_deviation_mT": {"whole": {"r²SCAN": 67.8, "LAK": 65.7, "HSE06": 69.9}, "without_the_nucleus_that_adds_most": {"r²SCAN": 38.7, "LAK": 32.5, "HSE06": 42.3}}, "run_times": ["r²SCAN single point with spin, and hyperfine couplings, in VASP (174 atoms): 2,643 s on 16 vCPUs (AMD EPYC).", "LAK single point with spin, and hyperfine couplings, in VASP (174 atoms): 2,905 s on 16 vCPUs (AMD EPYC).", "HSE06 single point with spin, and hyperfine couplings, in VASP (174 atoms): 4,261 s on 32 vCPUs (Intel Xeon)."]}